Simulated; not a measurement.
{"formula": "CsEu(CO3)2", "space_group": "C2/c", "property": "effective masses", "method": {"name": "r²SCAN without spin–orbit coupling or phonons, as the bare bands' conductivity masses, averaged over each edge's carriers at 300 K", "program": "The DFT code and BoltzTraP2 26.3.1"}, "notes": ["A carrier's mass is the harmonic mean over directions.", "The distance to the next band is the least at one k-point, among the states within 0.1 eV of the edge.", "A density-of-states mass is that of one band with both spins which would hold as many carriers.", "Spin–orbit coupling on its heavy atoms can change the masses markedly.", "The moments are held in their order, which a real crystal may have lost at 300 K. Another order, even of nearly the same energy, can halve or double a heavy mass.", "Coordinates of k are in the reciprocal axes of the conventional cell.", "The remaining notes are on the crystal's structure and ground state.", "r²SCAN puts Eu's filled 4f levels too high, which narrows the gap of a compound of divalent Eu or closes it, and its volume can be 5% too small. It also binds trivalent Eu too weakly, by about 0.6 eV for each Eu atom beyond its usual error, in our test against measurement.", "Beside the open 4f shell of trivalent Ce, Eu or Yb, the gap in r²SCAN usually opens at the 4f levels, and was 4 to 8 times too narrow in our tests on five oxides.", "r²SCAN can choose the wrong magnetic order, or give one to a crystal that really has none."], "caution": "Some of these results are doubtful; see the notes after them.", "structure": {"cell": {"a": 9.147, "b": 9.419, "c": 7.469, "beta": 111.31}, "sites": [["Cs", "4e", 0, 0.098, 0.25], ["Eu", "4e", 0, 0.5978, 0.25], ["C", "8f", 0.2186, 0.3735, 0.2392], ["O", "8f", 0.085, 0.3778, 0.0969], ["O", "8f", 0.177, 0.2187, 0.7492], ["O", "8f", 0.2406, 0.4676, 0.3713]], "relaxed_in": "r²SCAN", "starting_structure": "a guess, made by putting other elements into another crystal's structure, and relaxing or resizing it with learned potentials"}, "values": {"electron_mass_mₑ": 4.9, "electron_masses_by_direction_mₑ": {"at 2° from a": 3.3, "along b": 3.7, "at 2° from the normal to the ab plane": 26}, "electron_density_of_states_mass_mₑ": 3.7, "effective_density_of_conduction_states_at_300_K_per_cm3": 1.8e+20, "conduction_bottom_at": "zone-boundary point k = (0, 1, 0)", "distance_to_the_next_conduction_band_of_its_spin_eV": 0.0, "distance_to_the_conduction_bottom_of_the_other_spin_eV": 4.12, "hole_mass_mₑ": 4.6, "hole_masses_by_direction_mₑ": {"at 9° from a": 2.6, "along b": 6.9, "at 9° from the normal to the ab plane": 7.8}, "hole_density_of_states_mass_mₑ": 3.1, "effective_density_of_valence_states_at_300_K_per_cm3": 1.4e+20, "valence_top_at": "Γ", "distance_to_the_next_valence_band_of_its_spin_eV": 0.0, "distance_to_the_valence_top_of_the_other_spin_eV": 0.34}, "ground_state": {"method": "r²SCAN", "program": "dft", "energy_above_hull_meV_per_atom": 0, "magnetic_order": "ferromagnetic", "kind_of_order_is_decided_in_this_method": false}, "notes_on_the_results": {"notes": ["HSE06 puts the valence top at zone-boundary point k = (0, 1, 0), so the holes' masses may differ from these.", "The gap of these bands, 0.25 eV, is well under HSE06's, 2.58, so their edges may be other states than the real ones, or have other shapes.", "The remaining notes are on the crystal's structure and ground state.", "Its Eu has a moment of about 6 μB, which marks it as trivalent, or nearly so. The real trivalent ion has no moment in its ground state, since its orbital moment, which is left out here, cancels its spin. r²SCAN also puts its one empty majority-spin 4f level at or just above the Fermi level, which closes any real gap or makes it far too narrow.", "The magnetic order is undecided, since the lowest states are too close to rank with confidence.", "The gap depends on the order: in r²SCAN and on the same k-points, another state, with opposed spins and no net moment, has a gap that is 0.07 eV wider."], "on_the_method": {"known_error": "We have no test on magnets or on bands as narrow as its electrons' and holes', whose masses depend strongly on the functional, and whose real carriers often hop as small polarons."}}, "run_times": {"this_property": ["r²SCAN single point with band energies, 4 runs (20 atoms, 144 k-points, spin-polarised): from 22 s (bands at 57 k-points) to 61 s (bands at 320 k-points) on 16 vCPUs, summing to 2.5 min.", "BoltzTraP2, band interpolation and Boltzmann transport (20 atoms, 7 bands, 312 irreducible k-points): 4 s on 4 vCPUs (Intel Xeon).", "Together these used 41 vCPU-minutes."]}}